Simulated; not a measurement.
{"series": "Core levels after adsorption of the carboxylic acids, RCOOH, on Ir(111), with a quarter layer of O in fcc hollows (2×2)", "what_changes": "the group R", "about": "These values are gathered from the members' own records, and the series may have further members that aren't given here. A pair of members is compared in the methods that have both. The methods disagree on it if two put it in opposite orders, each by more than any stated margin, and it's otherwise too close to tell if one is within that margin. Signs are counted likewise. A percentage is null where the mean size is within the margin. Agreement between methods doesn't show that they're right.", "quantities": [{"quantity": "O 1s binding energy from the Fermi level, in eV", "methods_and_checks": ["Plane-wave PAW DFT in VASP 6.6.1, as the difference of total energies with and without a core hole, corrected on a surface for the hole's periodic images. Each functional takes the same structure, which r²SCAN+rVV10 in our DFT code relaxed, mostly from a learned potential's proposal. Each element's binding energies are tied to one measured line, so the functionals' agreement on their size shows little, and it's their changes between members that test them. The runs have a frozen core, and on our test molecules r²SCAN's 2p shifts of Al, Si, P and S were on average 6 to 7% larger than all-electron PySCF's, by up to 0.6 eV, and some metals' were off by as large a share or more. A small shift whose initial- and final-state parts nearly cancel can be off by a larger one. A member with unlike atoms of an element gives the sort that its note names. Unless the quantity names an element, that atom can be of another element from one member to the next, as the one that binds comes first. Outside metals each face has its own zero, its vacuum level, so a change of binding energy between faces includes that of their potentials, and spectra wouldn't show it as it stands. Members can differ in their site and coverage, and their own records have the known errors."], "members": [{"member": "HCOOH", "note": "1s of O in HCOOH, bonded to C, and to Ir of the surface", "r²SCAN": 532.15, "RPBE": 532.09, "PBEsol": 532.2}, {"member": "AcOH", "note": "1s of O in AcOH, bonded to C, and to Ir of the surface", "r²SCAN": 532.0, "RPBE": 531.95, "PBEsol": 532.06}, {"member": "EtCOOH", "note": "1s of O in EtCOOH, bonded to C, and to Ir of the surface; its sort is unchecked against measurements", "r²SCAN": 532.02, "RPBE": 531.97, "PBEsol": 532.09}, {"member": "CF3COOH", "note": "1s of O in CF3COOH, bonded to C, and to Ir of the surface; its sort is unchecked against measurements", "r²SCAN": 530.32, "RPBE": 530.38, "PBEsol": 530.54}], "agreement": {"margin": 0.1, "all methods": {"on_each_member's_sign": {"agree": 4, "disagree": 0}, "on_each_pair's_order": {"agree": 5, "disagree": 0, "too_close_to_tell": 1}}, "RPBE against r²SCAN": {"on_each_member's_sign": {"agree": 4, "disagree": 0}, "on_each_pair's_order": {"agree": 5, "disagree": 0, "too_close_to_tell": 1}, "mean_difference": -0.025, "mean_absolute_difference_as_percent_of_the_mean_size": 0.0, "mean_absolute_difference_in_changes_between_members_as_percent_of_their_mean_size": 6.5}, "PBEsol against r²SCAN": {"on_each_member's_sign": {"agree": 4, "disagree": 0}, "on_each_pair's_order": {"agree": 5, "disagree": 0, "too_close_to_tell": 1}, "mean_difference": 0.1, "mean_absolute_difference_as_percent_of_the_mean_size": 0.0, "mean_absolute_difference_in_changes_between_members_as_percent_of_their_mean_size": 9.4}}}, {"quantity": "shift of the named atom's line from the free molecule's, in eV", "methods_and_checks": ["Plane-wave PAW DFT in VASP 6.6.1, as the difference of total energies with and without a core hole, corrected on a surface for the hole's periodic images. Each functional takes the same structure, which r²SCAN+rVV10 in our DFT code relaxed, mostly from a learned potential's proposal. Each element's binding energies are tied to one measured line, so the functionals' agreement on their size shows little, and it's their changes between members that test them. The runs have a frozen core, and on our test molecules r²SCAN's 2p shifts of Al, Si, P and S were on average 6 to 7% larger than all-electron PySCF's, by up to 0.6 eV, and some metals' were off by as large a share or more. A small shift whose initial- and final-state parts nearly cancel can be off by a larger one. A member with unlike atoms of an element gives the sort that its note names. Unless the quantity names an element, that atom can be of another element from one member to the next, as the one that binds comes first. Outside metals each face has its own zero, its vacuum level, so a change of binding energy between faces includes that of their potentials, and spectra wouldn't show it as it stands. Members can differ in their site and coverage, and their own records have the known errors."], "members": [{"member": "HCOOH", "note": "1s of O in HCOOH, bonded to C, and to Ir of the surface; counted from free HCOOH's O bonded to C", "r²SCAN": -1.01, "RPBE": -1.24, "PBEsol": -1.03}, {"member": "AcOH", "note": "1s of O in AcOH, bonded to C, and to Ir of the surface; counted from free AcOH's O bonded to C", "r²SCAN": -0.48, "RPBE": -0.67, "PBEsol": -0.46}, {"member": "EtCOOH", "note": "1s of O in EtCOOH, bonded to C, and to Ir of the surface; counted from free EtCOOH's O bonded to C; its sort is unchecked against measurements", "r²SCAN": -0.32, "RPBE": -0.51, "PBEsol": -0.3}, {"member": "CF3COOH", "note": "1s of O in CF3COOH, bonded to C, and to Ir of the surface; counted from free CF3COOH's O bonded to C; its sort is unchecked against measurements", "PBEsol": -3.2}]}, {"quantity": "C 1s binding energy from the Fermi level, in eV", "methods_and_checks": ["Plane-wave PAW DFT in VASP 6.6.1, as the difference of total energies with and without a core hole, corrected on a surface for the hole's periodic images. Each functional takes the same structure, which r²SCAN+rVV10 in our DFT code relaxed, mostly from a learned potential's proposal. Each element's binding energies are tied to one measured line, so the functionals' agreement on their size shows little, and it's their changes between members that test them. The runs have a frozen core, and on our test molecules r²SCAN's 2p shifts of Al, Si, P and S were on average 6 to 7% larger than all-electron PySCF's, by up to 0.6 eV, and some metals' were off by as large a share or more. A small shift whose initial- and final-state parts nearly cancel can be off by a larger one. A member with unlike atoms of an element gives the sort that its note names. Unless the quantity names an element, that atom can be of another element from one member to the next, as the one that binds comes first. Outside metals each face has its own zero, its vacuum level, so a change of binding energy between faces includes that of their potentials, and spectra wouldn't show it as it stands. Members can differ in their site and coverage, and their own records have the known errors."], "members": [{"member": "HCOOH", "note": "1s of C in HCOOH, bonded to H and 2 O", "r²SCAN": 287.56, "RPBE": 287.35, "PBEsol": 287.42}, {"member": "AcOH", "note": "1s of C in AcOH, bonded to 2 O and C", "r²SCAN": 287.73, "RPBE": 287.51, "PBEsol": 287.64}, {"member": "EtCOOH", "note": "1s of C in EtCOOH, bonded to 2 O and C; its sort is unchecked against measurements", "r²SCAN": 287.64, "RPBE": 287.42, "PBEsol": 287.54}, {"member": "CF3COOH", "note": "1s of C in CF3COOH, bonded to 2 O and C, and to O of the surface; its sort is unchecked against measurements", "r²SCAN": 287.8, "RPBE": 287.68, "PBEsol": 287.76}], "agreement": {"margin": 0.1, "all methods": {"on_each_member's_sign": {"agree": 4, "disagree": 0}, "on_each_pair's_order": {"agree": 3, "disagree": 0, "too_close_to_tell": 3}}, "RPBE against r²SCAN": {"on_each_member's_sign": {"agree": 4, "disagree": 0}, "on_each_pair's_order": {"agree": 3, "disagree": 0, "too_close_to_tell": 3}, "mean_difference": -0.192, "mean_absolute_difference_as_percent_of_the_mean_size": 0.1, "mean_absolute_difference_in_changes_between_members_as_percent_of_their_mean_size": 38.3}, "PBEsol against r²SCAN": {"on_each_member's_sign": {"agree": 4, "disagree": 0}, "on_each_pair's_order": {"agree": 3, "disagree": 0, "too_close_to_tell": 3}, "mean_difference": -0.0925, "mean_absolute_difference_as_percent_of_the_mean_size": 0.0, "mean_absolute_difference_in_changes_between_members_as_percent_of_their_mean_size": 38.3}}}, {"quantity": "shift from the substrate's own line, of a surface atom that the species has changed, in eV", "methods_and_checks": ["Plane-wave PAW DFT in VASP 6.6.1, as the difference of total energies with and without a core hole, corrected on a surface for the hole's periodic images. Each functional takes the same structure, which r²SCAN+rVV10 in our DFT code relaxed, mostly from a learned potential's proposal. Each element's binding energies are tied to one measured line, so the functionals' agreement on their size shows little, and it's their changes between members that test them. The runs have a frozen core, and on our test molecules r²SCAN's 2p shifts of Al, Si, P and S were on average 6 to 7% larger than all-electron PySCF's, by up to 0.6 eV, and some metals' were off by as large a share or more. A small shift whose initial- and final-state parts nearly cancel can be off by a larger one. A member with unlike atoms of an element gives the sort that its note names. Unless the quantity names an element, that atom can be of another element from one member to the next, as the one that binds comes first. Outside metals each face has its own zero, its vacuum level, so a change of binding energy between faces includes that of their potentials, and spectra wouldn't show it as it stands. Members can differ in their site and coverage, and their own records have the known errors."], "members": [{"member": "HCOOH", "note": "4f7/2 of surface Ir bonded to 9 Ir, and to O of the species", "r²SCAN": -0.3, "RPBE": -0.31, "PBEsol": -0.28}, {"member": "AcOH", "note": "4f7/2 of surface Ir bonded to 9 Ir, and to O of the species", "r²SCAN": -0.28, "RPBE": -0.29, "PBEsol": -0.27}, {"member": "EtCOOH", "note": "4f7/2 of surface Ir bonded to 9 Ir, and to O of the species; its sort is unchecked against measurements", "r²SCAN": -0.27, "RPBE": -0.27, "PBEsol": -0.25}, {"member": "CF3COOH", "note": "4f7/2 of surface Ir bonded to 9 Ir, and to O of the species; its sort is unchecked against measurements", "r²SCAN": -0.12, "RPBE": -0.11, "PBEsol": -0.1}], "agreement": {"margin": 0.1, "all methods": {"on_each_member's_sign": {"agree": 3, "disagree": 0, "too_close_to_tell": 1}, "on_each_pair's_order": {"agree": 3, "disagree": 0, "too_close_to_tell": 3}}, "RPBE against r²SCAN": {"on_each_member's_sign": {"agree": 4, "disagree": 0}, "on_each_pair's_order": {"agree": 3, "disagree": 0, "too_close_to_tell": 3}, "mean_difference": -0.0025, "mean_absolute_difference_as_percent_of_the_mean_size": 3.1, "mean_absolute_difference_in_changes_between_members_as_percent_of_their_mean_size": null}, "PBEsol against r²SCAN": {"on_each_member's_sign": {"agree": 3, "disagree": 0, "too_close_to_tell": 1}, "on_each_pair's_order": {"agree": 3, "disagree": 0, "too_close_to_tell": 3}, "mean_difference": 0.0175, "mean_absolute_difference_as_percent_of_the_mean_size": 7.2, "mean_absolute_difference_in_changes_between_members_as_percent_of_their_mean_size": null}}}]}